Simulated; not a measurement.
{"formula": "Au3Bi5Sb", "space_group": "P31m", "property": "electric field gradients and quadrupole couplings", "method": {"name": "r²SCAN+rVV10", "program": "dft", "known_error": "These runs use's own PAW data, which differ from the ground state's."}, "notes": ["Spin–orbit coupling is left out, which can move the gradients at and beside Au, Bi and Sb. In our tests it moved some heavy elements' by next to nothing, and Bi's in Bi₂Se₃ by over half."], "caution": "Some of these results are doubtful; see the notes after them.", "values": {"sites": {"Au": {"Vzz_1e21_V_per_m2": 8.01, "asymmetry": 0.5, "isotope": "197Au", "quadrupole_coupling_size_MHz": 106, "highest_NQR_line_MHz": 55.1}, "Bi1": {"Vzz_1e21_V_per_m2": 7.71, "asymmetry": 0.0, "Vzz_axis": "along c", "isotope": "209Bi", "quadrupole_coupling_size_MHz": 78.7, "highest_NQR_line_MHz": 13.1}, "Bi2": {"Vzz_1e21_V_per_m2": 7.7, "asymmetry": 0.51, "Vzz_axis": "at 63° to its shortest bond (to Au)", "isotope": "209Bi", "quadrupole_coupling_size_MHz": 78.5, "highest_NQR_line_MHz": 12.8}, "Sb": {"Vzz_1e21_V_per_m2": 2.41, "asymmetry": 0.0, "isotope": "121Sb", "quadrupole_coupling_size_MHz": 31.6, "highest_NQR_line_MHz": 9.49}}}, "structure": {"cell": {"a": 7.365, "c": 5.249}, "sites": [["Au", "3c", 0.3264, 0, 0], ["Bi", "2b", "1/3", "2/3", 0.2683], ["Bi", "3c", 0.6614, 0, 0.7205], ["Sb", "1a", 0, 0, 0.2588]], "relaxed_in": "r²SCAN+rVV10", "starting_structure": "a calculated one, made by putting other elements into a structure from the Materials Project or the Crystallography Open Database and relaxing it with the learned potential PET-OMat"}, "ground_state": {"method": "r²SCAN+rVV10", "program": "dft", "energy_above_hull_meV_per_atom": 19, "magnetic_order": "none"}, "notes_on_the_results": {"notes": ["The gradients are for atoms at rest. Vzz is the tensor's principal value of largest size. A coupling is the size of eQVzz/h, for the isotope's tabulated quadrupole moment Q (Stone, IAEA, INDC(NDS)-0833, 2021, and for Bi arXiv:2503.19488). A site's number counts its element's sites in the structure's order.", "At Bi1, a coarser mesh of k-points changes the gradient by 7%.", "At Bi2, a coarser mesh of k-points changes the gradient by 8%.", "By Löwdin's projections in the DFT code, Bi1's p orbital along the axis of Vzz holds 1.03 electrons, and the two across it 1.10 each on average; Bi2's p orbital along the axis of Vzz holds 1.03 electrons, and the two across it 1.09 each on average. These counts move charge from anions to cations, so they compare only between sites with like neighbours, and to about 0.03 electron. In our tests an imbalance of under 0.2 electron followed the gradient poorly.", "The gradient at Au is less sure than the known error says. Those of linear gold(I) were 11 to 38% too small, and those of square-planar gold(III) up to 1.9 mm/s off, most of all where the measured one is near zero.", "At Au and Sb, a coarser mesh of k-points may change the gradient by up to a quarter, or by 0.04 × 10²¹ V/m² where it is small.", "The remaining notes are on the crystal's structure and ground state.", "The crystal's relaxation moved far from the starting structure."]}, "run_times": {"this_property": ["r²SCAN+rVV10 single point with electric field gradients (9 atoms, 1,936 k-points): 4.1 min on 4 vCPUs (Intel Xeon).", "r²SCAN+rVV10 single point with electric field gradients on a coarser k-mesh as a check (9 atoms, 768 k-points): 76 s on 4 vCPUs (Intel Xeon).", "r²SCAN+rVV10 single point (9 atoms, 490 k-points): 21 s on 16 vCPUs (AMD EPYC).", "Together these used 27 vCPU-minutes."]}}